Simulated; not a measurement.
{"formula": "LaGaI4", "space_group": "C2/m", "property": "effective masses", "method": {"name": "r²SCAN+rVV10 without spin–orbit coupling or phonons, as the bare bands' conductivity masses, averaged over each edge's carriers at 300 K", "program": "The DFT code and BoltzTraP2 26.3.1", "known_error": "In our tests against HSE06 with spin–orbit coupling, r²SCAN's mean masses were 8% off for the electrons of 12 semiconductors and 13% off for the holes of nine, which were mostly too light."}, "notes": ["The layers lie in the bc plane.", "A carrier's mass is the harmonic mean over directions.", "The distance to the next band is the least at one k-point, among the states within 0.1 eV of the edge.", "Spin–orbit coupling on its heavy atoms can change the masses markedly.", "Values are capped at 50 mₑ. A heavier mass is only rough, and the interpolation's noise can make it far too light.", "Coordinates of k are in the reciprocal axes of the conventional cell.", "The remaining notes are on the crystal's structure and ground state.", "The gap of a halide in r²SCAN+rVV10 is typically 25 to 35% too narrow, by our tests."], "structure": {"cell": {"a": 15.832, "b": 4.634, "c": 8.079, "beta": 120.02}, "sites": [["La", "2a", 0, 0, 0], ["Ga", "2d", 0, 0.5, 0.5], ["I", "4i", 0.1263, 0, 0.8043], ["I", "4i", 0.3682, 0, 0.7099]], "relaxed_in": "r²SCAN+rVV10", "starting_structure": "a calculated one from the Alexandria database"}, "values": {"electron_mass_mₑ": 1.9, "electron_masses_by_direction_mₑ": {"along b": 0.77, "at 29° from the normal to the ab plane": 3.7, "at 9° from [10−1]": "over 50"}, "electron_mass_within_layers_mₑ": 1.4, "electron_density_of_states_mass_mₑ": 4.1, "effective_density_of_conduction_states_at_300_K_per_cm3": 2e+20, "conduction_bottom_at": "zone-boundary point k = (1, 0, 0)", "distance_to_the_next_conduction_band_eV": 0.35, "hole_mass_mₑ": 0.72, "hole_masses_by_direction_mₑ": {"at 12° from the normal to the ab plane": 0.47, "along b": 0.79, "at 12° from a": 1.3}, "hole_mass_within_layers_mₑ": 0.61, "hole_density_of_states_mass_mₑ": 0.74, "effective_density_of_valence_states_at_300_K_per_cm3": 1.6e+19, "valence_top_at": "zone-boundary point k = (0, 0, 0.5)", "distance_to_the_next_valence_band_eV": 1.14}, "ground_state": {"method": "r²SCAN+rVV10", "program": "dft", "energy_above_hull_meV_per_atom": 93, "magnetic_order": "none"}, "notes_on_the_results": {"notes": ["The conduction band comes within 0.02 eV of its bottom at the zone-boundary point k = (0, 0, 0.5) too.", "Electrons, whose edge lies at the zone-boundary point k = (1, 0, 0): 0.77 mₑ along b, 3.66 at 29° from the normal to the ab plane and 290 at 9° from [10−1], with a harmonic mean of 1.90. Within the layers the mass runs from 0.77 mₑ along b to 13.1 along c, with a harmonic mean of 1.45. Their band comes within 0.02 eV of that edge at the zone-boundary point k = (0, 0, 0.5), where the gap counts as direct. Their density-of-states mass, with all bands and valleys, is 4.05 mₑ. At the edge's own wavevector, the next band lies 0.47 eV higher. Among the states within 0.1 eV of the edge, that vertical distance falls to about 0.35 eV."]}, "run_times": {"this_property": ["r²SCAN+rVV10 single point with band energies, 3 runs (6 atoms, 45 k-points): from 5 s (bands at 1 k-point) to 17 s (bands at 64 k-points) on 4 vCPUs, summing to 28 s.", "r²SCAN+rVV10 single point with band energies, 4 runs (6 atoms, 45 k-points): from 7 s (bands at 320 k-points) to 11 s (bands at 284 k-points) on 16 vCPUs, summing to 35 s.", "BoltzTraP2, band interpolation and Boltzmann transport (6 atoms, 3 bands, 589 irreducible k-points): 33 s on 4 vCPUs (AMD EPYC).", "Together these used 13 vCPU-minutes."]}}